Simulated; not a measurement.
{"formula": "CuC12N4H8Br2", "space_group": "P-1", "property": "electric field gradients and quadrupole couplings", "method": {"name": "r²SCAN+rVV10", "program": "dft", "known_error": "In our tests on 74 crystals, none a known magnet or with a U, 83 quadrupole couplings lay typically 10% from the measured ones, but small ones can be far off, and in four salts with nearly degenerate d orbitals Fe's Mössbauer splittings were mostly 1.6 to 3 times too large."}, "notes": ["The gradients are for atoms at rest. Vzz is the tensor's principal value of largest size. A coupling is the size of eQVzz/h, for the isotope's tabulated quadrupole moment Q (Stone, IAEA, INDC(NDS)-0833, 2021). A site's number counts its element's sites in the structure's order.", "The gradients are those of the magnetic state, whose order, uneven filling of the orbitals or slight distortion can give a site a gradient or an asymmetry that the structure's symmetry forbids. Where it makes a site's atoms differ, the largest is given. An NQR line leaves out the hyperfine field of that order, which would split it.", "Our tests had no ²H, and no ¹⁴N in a molecule. Where water or a CH₃, NH₃ or NH₄ group turns, a measured coupling is an average, and can be far smaller.", "The remaining notes are on the crystal's structure and ground state.", "Without a U, the gap in r²SCAN+rVV10 of a compound with moments on an open d shell can be several times too narrow.", "r²SCAN+rVV10 can choose the wrong magnetic order, or give one to a crystal that really has none."], "caution": "Some of these results are doubtful; see the notes after them.", "structure": {"cell": {"a": 7, "b": 7.041, "c": 7.91, "alpha": 116.08, "beta": 106.94, "gamma": 100.02}, "sites": [["Cu", "1a", 0, 0, 0], ["C", "2i", 0.2029, 0.1663, 0.4398], ["C", "2i", 0.3127, 0.2467, 0.7906], ["C", "2i", 0.3681, 0.2437, 0.6305], ["C", "2i", 0.3851, 0.7222, 0.5163], ["C", "2i", 0.4203, 0.696, 0.3453], ["C", "2i", 0.4428, 0.1883, 0.2962], ["N", "2i", 0.2403, 0.1353, 0.2755], ["N", "2i", 0.257, 0.2334, 0.9103], ["H", "2i", 0.0382, 0.1284, 0.4185], ["H", "2i", 0.2248, 0.6732, 0.5059], ["H", "2i", 0.2894, 0.6321, 0.1977], ["H", "2i", 0.4662, 0.1589, 0.1587], ["Br", "2i", 0.1325, 0.6925, 0.8579]], "relaxed_in": "r²SCAN+rVV10", "starting_structure": "a measured one from the Crystallography Open Database"}, "values": {"sites": {"Cu": {"Vzz_1e21_V_per_m2": -8.52, "asymmetry": 0.03, "Vzz_axis": "at 89° to its shortest bond (to N)", "isotope": "63Cu", "quadrupole_coupling_size_MHz": 45.3, "highest_NQR_line_MHz": 22.7}, "C1": {"Vzz_1e21_V_per_m2": 2.98, "asymmetry": 0.76}, "C2": {"Vzz_1e21_V_per_m2": -3.53, "asymmetry": 0.07}, "C3": {"Vzz_1e21_V_per_m2": -1.95, "asymmetry": 0.18}, "C4": {"Vzz_1e21_V_per_m2": 3.29, "asymmetry": 0.15}, "C5": {"Vzz_1e21_V_per_m2": 4.33, "asymmetry": 0.31}, "C6": {"Vzz_1e21_V_per_m2": 3.66, "asymmetry": 0.92}, "N1": {"Vzz_1e21_V_per_m2": -5.65, "asymmetry": 0.15, "isotope": "14N", "quadrupole_coupling_size_MHz": 2.79, "highest_NQR_line_MHz": 2.2}, "N2": {"Vzz_1e21_V_per_m2": -7.75, "asymmetry": 0.13, "isotope": "14N", "quadrupole_coupling_size_MHz": 3.83, "highest_NQR_line_MHz": 3.0}, "H1": {"Vzz_1e21_V_per_m2": 2.82, "asymmetry": 0.08, "isotope": "2H", "quadrupole_coupling_size_MHz": 0.195, "highest_NQR_line_MHz": 0.15}, "H2": {"Vzz_1e21_V_per_m2": 2.8, "asymmetry": 0.03, "isotope": "2H", "quadrupole_coupling_size_MHz": 0.193, "highest_NQR_line_MHz": 0.147}, "H3": {"Vzz_1e21_V_per_m2": 2.69, "asymmetry": 0.04, "isotope": "2H", "quadrupole_coupling_size_MHz": 0.186, "highest_NQR_line_MHz": 0.142}, "H4": {"Vzz_1e21_V_per_m2": 2.75, "asymmetry": 0.06, "isotope": "2H", "quadrupole_coupling_size_MHz": 0.19, "highest_NQR_line_MHz": 0.145}, "Br": {"Vzz_1e21_V_per_m2": 27.7, "asymmetry": 0.1, "isotope": "79Br", "quadrupole_coupling_size_MHz": 207, "highest_NQR_line_MHz": 103}}}, "ground_state": {"method": "r²SCAN+rVV10", "program": "dft", "energy_above_hull_meV_per_atom": 305, "magnetic_order": "ferromagnetic", "kind_of_order_is_decided_in_this_method": false}, "notes_on_the_results": {"notes": ["By Löwdin's projections, Cu's d orbitals hold 9.41 electrons, and dxy + dx²−y² − (dxz + dyz)/2 − dz² is −0.50, with z along the axis of Vzz. These counts move charge from anions to cations, so they compare only between sites with like neighbours, and to about 0.03 electron. A positive imbalance makes Vzz more positive, but uneven p orbitals, which aren't counted, often outweigh it.", "Where the asymmetry is near 1, Vzz's sign and axis say little.", "The remaining notes are on the crystal's structure and ground state.", "Its volume ends 5% smaller than in the measured structure from which it began. The calculation leaves out thermal and zero-point expansion.", "The magnetic order is undecided, since the lowest states are too close to rank with confidence."]}, "run_times": {"this_property": ["r²SCAN+rVV10 single point with electric field gradients (27 atoms, 160 k-points, spin-polarised): 54 s on 16 vCPUs (AMD EPYC).", "r²SCAN+rVV10 single point (27 atoms, 160 k-points, spin-polarised): 65 s on 16 vCPUs (AMD EPYC).", "Together these used 32 vCPU-minutes."]}}